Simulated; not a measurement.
{"step": "MoF5* + SiH3* → MoF4* + SiH3F*", "face": "Mo₃Si(110)", "about": "Part of a network of reactions for the thermal atomic layer deposition of Mo3Si on itself. The slab was cut from the crystal at rev-vdW-DF2's lattice (a = 4.891 Å), and is 6.7 Å thick, with its lowest 44% of atoms held and Si outermost. In rev-vdW-DF2 it had the lowest surface energy of 15 endings of 5 low-index faces that aren't polar, each in its smallest cell, at chemical potentials midway between those of the film's equilibria with its two neighbouring solids. In rev-vdW-DF2's tests of this slab with Cl, CO and an adatom, a finer k-mesh than the energies' moved an energy of adsorption by up to 0.008 eV (0.5%), a wider cell (where the site was the same) by 0.005 eV (0.3%), and more held layers by 0.05 eV (3.1%), where the percentages are of those energies' mean size.", "method": "Plane-wave PAW DFT in our DFT code. rev-vdW-DF2 made the structures and vibrations, from starts that learned potentials proposed, and r²SCAN+rVV10, optB88-vdW and RPBE are single points on those structures. optB88-vdW is close kin to rev-vdW-DF2, so their agreement shows little, and RPBE has no dispersion, so it binds large fragments too weakly. A star marks what is adsorbed. Each fragment is alone in its cell on a clean face, where a film that grows is crowded and rough. Energies are electronic, with no zero-point energy unless they say so. The slab is Mo48Si24, with its lowest 32 atoms held, in a cell of 1.35 nm² by 22.5 Å, with a dipole correction. Its k-mesh is 2×2 shifted for structures and 3×3 shifted for energies, which are extrapolated from a Gaussian smearing of 0.2 eV. Each energy had a search for lower electronic states. rev-vdW-DF2's also tested for a magnet, and the other methods have spin only where it found one. Wavenumbers are with the slab held still, so by the reduced mass the stretch of a bond to one of its atoms is too low, by up to about half where that atom is much the lighter. Reactants and products are each at their lowest found, and apart, from runs that aren't among those timed here. For a metal complex that any cycle doses, a whole silane, H2, O2, O3 and N2O, that is only among the forms in which it lands from the gas. Atoms count as bonded within 1.22 times the sum of their covalent radii plus 0.1 Å, and hollows of different stacking aren't told apart.", "search": "The learned potential PET-MAD began 18 scans and 40 guesses with the bonds half made, and refined the lowest, which it also tried at 24 other places. Another learned potential climbed from 32 copies of the lowest tops. DFT tried 1 of the lowest paths, and a lower one may exist. Moves between sites and conformers are taken to be faster than the step. One calculator jumped between all these structures, which is the likely cause of any warning on its trajectory's energy.", "known_errors": ["Against 15 barriers of small molecules on Ru, Rh, Ir and NiAl, derived from measurements (three are those of functionals that match molecular beams, one of them RPBE), the mean absolute error was 0.41 eV (46% of the mean size) in rev-vdW-DF2, 0.50 (55%) in r²SCAN+rVV10, 0.35 (39%) in optB88-vdW and 0.16 (18%) in RPBE. On average rev-vdW-DF2 put the 7 from the gas 0.56 eV (77%) too low, the 5 splittings on the surface 0.29 eV (31%) too low and the 3 recombinations 0.28 eV (22%) too high. In rev-vdW-DF2, 29 differences between them of over 0.2 eV (0.87 on average) were 58% off, and 86% had the right sign. So rev-vdW-DF2 missed our pass mark (0.2 eV and 25%, with differences under 50% off and 85% right in sign). RPBE met it. Trends between faces are barely tested. No measured case had a halogen, a precursor or a large ligand, or was on Mo or a silicide.", "In all 26 whole reactions that were checked against tabulated enthalpies (of metal halides, carbonyls and RuO₄), all four methods put the way from the gaseous precursor to the film too far uphill, by a mean 1.6 to 1.9 eV a molecule (47% to 57% of the mean size). Their spread doesn't show this error, and how it's shared among the steps is unknown.", "A random 162 steps were searched again on PET-MAD alone, about three times as hard and from another seed. In rev-vdW-DF2 its top was over 0.1 eV lower (about 14% of a typical barrier) in 24, and that much higher in 11. Only 10 of the lower ones were converged saddles that lead to the products, and those were at most 0.5 eV lower.", "As a test of the program alone, VASP made r²SCAN+rVV10 single points on the same structures for 1099 steps of smaller fragments without spin. Its barriers differed from our DFT code's by a mean 0.004 eV (0.6% of their mean size), and by at most 0.03."], "outcome": "The top is a saddle that was converged on DFT's forces, with a negative curvature along its mode. DFT relaxations from its two sides gave the structures before and after it. Those could stop at 0.05 eV/Å, so either may be a shelf and no true minimum.", "top_above_the_reactants_eV": {"rev-vdW-DF2": 0.5, "r²SCAN+rVV10": 0.54, "optB88-vdW": 0.49, "RPBE": 0.54, "range": "0.05 eV, 10% of their mean size (0.05 eV without RPBE)"}, "reaction_energy_eV": {"rev-vdW-DF2": -1.02, "r²SCAN+rVV10": -0.91, "optB88-vdW": -1.05, "RPBE": -1.26, "range": "0.35 eV, 33% of their mean size (0.14 eV without RPBE)", "signs": "agree"}, "rates": {"about": "By transition-state theory, at kT/h over the highest in free energy of the top and the two sides, with no tunnelling, diffusion or count of equivalent paths. Where two fragments meet, a constant is per site, and is to be multiplied by both coverages. The adsorbate's atoms vibrate harmonically on a rigid slab, with imaginary modes and those under 50 cm⁻¹ raised to that, which understates the entropy of what is loosely bound.", "°C": [200, 300, 400], "forward": {"rev-vdW-DF2_zero_point_change_to_the_top_eV": 0.0, "rev-vdW-DF2_prefactor_over_the_top_at_300_°C_per_s": "4.0e+12", "log10_rate_constant_per_s": {"rev-vdW-DF2": [7.3, 8.2, 8.9], "r²SCAN+rVV10": [6.9, 7.9, 8.6], "optB88-vdW": [7.3, 8.3, 8.9], "RPBE": [6.9, 7.9, 8.6], "range": [0.4, 0.4, 0.3], "range_without_RPBE": [0.4, 0.4, 0.3]}}, "backward": {"rev-vdW-DF2_zero_point_change_to_the_top_eV": -0.04, "rev-vdW-DF2_prefactor_over_the_top_at_300_°C_per_s": "1.1e+12", "log10_rate_constant_per_s": {"rev-vdW-DF2": [-3.7, -0.9, 1.0], "r²SCAN+rVV10": [-3.0, -0.4, 1.5], "optB88-vdW": [-4.0, -1.2, 0.8], "RPBE": [-6.7, -3.4, -1.1], "range": [3.7, 3.0, 2.6], "range_without_RPBE": [1.0, 0.8, 0.7]}}}, "in_rev-vdW-DF2": {"apart": {"MoF5*": "Mo to 3 Mo and 3 Si; F to 1 Mo; F to 1 Si (×3)", "SiH3*": "Si to 2 Mo and 2 Si; H to 1 Mo (×2)", "MoF4*": "Mo to 3 Mo and 3 Si; F to 1 Si (×3)", "SiH3F*": "Si to 2 Mo and 2 Si; H to 1 Mo (×2)"}, "along_the_path": {"before": {"eV_against_the_top_on_the_structures_mesh": -0.36, "parting_Mo1–F3_Å": 2.21, "forming_F3–Si7_Å": 2.92, "bonded": "Mo to 3 Mo and 3 Si; F to 1 Mo; F to 1 Si (×3); Si to 2 Mo and 2 Si; H to 1 Mo (×2)"}, "top": {"eV_against_the_top_on_the_structures_mesh": 0.0, "parting_Mo1–F3_Å": 2.7, "forming_F3–Si7_Å": 2.06, "bonded": "Mo to 3 Mo and 3 Si; F to 1 Mo; F to 1 Si (×3); Si to 2 Mo and 2 Si; H to 1 Mo (×2)"}, "after": {"eV_against_the_top_on_the_structures_mesh": -0.98, "parting_Mo1–F3_Å": 3.77, "forming_F3–Si7_Å": 1.62, "bonded": "Mo to 3 Mo and 3 Si; F to 1 Mo; F to 1 Si (×2); Si to 2 Mo and 2 Si; H to 1 Mo (×2)"}}, "at_the_top": {"bonds_to_the_slab_Å": {"Mo1–Mo(s)": [2.49, 2.98, 3.05], "Mo1–Si(s)": [2.81, 2.88, 2.97], "F2–Mo(s)": [2.15], "F3–Si(s)": [1.87], "F4–Si(s)": [1.73], "F5–Si(s)": [1.74], "Si7–Mo(s)": [2.51, 2.53], "Si7–Si(s)": [2.52, 2.67], "H9–Mo(s)": [1.81], "H10–Mo(s)": [1.82]}, "own_bonds_Å": {"Mo1–F2": 2.04, "Mo1–F4": 2.26, "Mo1–F5": 2.22, "Mo1–F6": 1.89, "F3–Si7": 2.06, "Si7–H8": 1.48, "Si7–H9": 1.72, "Si7–H10": 1.72}, "bader_charge_e": -2.26, "bader_charges_e": {"Mo1": 1.42, "F2": -0.65, "F3": -0.87, "F4": -0.83, "F5": -0.83, "F6": -0.58, "Si7": 1.66}, "work_function_eV": {"clean": 4.7, "with_it": 5.28}, "d_band_centre_of_the_bonded_atoms_when_clean_eV": -0.33, "largest_move_of_a_slab_atom_Å": 0.14, "wavenumbers_cm-1": "231i 85 103 136 144 151 161 166 179 186 210 220 260 278 326 335 381 459 464 479 590 606 617 641 673 1045 1109 1551 1568 2209", "structure_Å": "Mo1 0.00 0.00 1.19; F2 -1.22 -1.56 1.66; F3 1.55 2.11 1.85; F4 -1.95 1.04 1.62; F5 1.57 -1.50 1.65; F6 0.12 0.19 3.07; Si7 3.47 2.74 1.48; H8 3.83 2.82 2.92; H9 3.85 1.07 1.32; H10 2.82 4.33 1.36; Mo(s) -0.64 1.33 -1.47; Mo(s) 1.37 -0.08 -1.45; Mo(s) -1.10 -1.46 -0.49; Si(s) 1.34 2.16 -0.01; Si(s) 1.41 -2.26 0.10; Si(s) -2.68 0.64 0.10; Mo(s) 3.77 1.19 -0.49; Mo(s) 2.94 4.25 -0.45; Si(s) 5.40 3.39 0.00"}}, "doubts": ["Some of these results are doubtful; see the notes after them."], "notes_on_the_results": {"doubts": ["MoF4* is 0.25 eV higher in rev-vdW-DF2 in the lowest pose found with no bond past the usual limit."]}, "run_times": ["a search for a fragment's poses with the learned potential PET-MAD (78 atoms): 1,354 s on 16 vCPUs (AMD EPYC).", "a search for a step's saddles with the learned potential PET-MAD (82 atoms): 2,210 s on 16 vCPUs (AMD EPYC).", "rev-vdW-DF2 search for a saddle and its ends in our DFT code, with the learned potential PET-MAD choosing the steps (82 atoms): 517 s on 16 vCPUs (AMD EPYC).", "rev-vdW-DF2 relaxation of a slab in our DFT code (72 atoms): 31 s on 16 vCPUs (AMD EPYC).", "rev-vdW-DF2 single point on a slab in our DFT code, with a search for lower electronic states, 3 runs (72 to 82 atoms): 19 to 297 s each on 16 vCPUs (AMD EPYC).", "r²SCAN+rVV10 single point on a slab in our DFT code, with a search for lower electronic states, 2 runs (72 to 82 atoms): 95 to 205 s each on 16 vCPUs (AMD EPYC).", "optB88-vdW single point on a slab in our DFT code, with a search for lower electronic states, 2 runs (72 to 82 atoms): 30 to 73 s each on 16 vCPUs (AMD EPYC).", "RPBE single point on a slab in our DFT code, with a search for lower electronic states, 2 runs (72 to 82 atoms): 39 to 62 s each on 16 vCPUs (AMD EPYC).", "searches for saddles and their ends with a learned potential, and not DFT (82 atoms): 29 s on one shared H100.", "rev-vdW-DF2 force constants of an adsorbate by finite differences in our DFT code, 2 runs (82 atoms): 500 to 528 s each on 16 vCPUs (AMD EPYC)."]}